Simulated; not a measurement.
{"formula": "SrMo3(BO3)4", "space_group": "P1", "property": "refractive index and optical absorption", "method": {"name": "r²SCAN+U by independent particles, moved to HSE06's gap, without excitons, local fields, phonons or spin–orbit coupling", "program": "dft", "known_error": "We have no test on magnets, and in our tests on 54 other crystals with direct gaps over 1.2 eV, it missed the refractive index measured below the gap by 3% on average."}, "notes": ["In a magnet one shift for all transitions is crude, and those within an ion's own shell, which colour many such crystals, are missing.", "The onsets share the error of HSE06's gap. In our one test on a magnet of a 4d or 5d metal HSE06's gap was about 2 eV wider than the measured one, and in 44 magnetic insulators of 3d metals it missed by 0.7 eV on average.", "The remaining notes are on the crystal's structure and ground state.", "The gap in r²SCAN+U may be too narrow, but a U on Mo or W can also open a gap in a crystal that is really a metal.", "r²SCAN+U can choose the wrong magnetic order, or give one to a crystal that really has none.", "With a U, an order of the d orbitals can distort a crystal far more than it really does."], "caution": "Some of these results are doubtful; see the notes after them.", "values": {"refractive_index_at_long_wavelengths": 1.99, "electronic_permittivity": 3.95, "refractive_index_at_589_nm": 1.97, "refractive_index_at_589_nm_by_polarisation": {"at 46° from c": 1.87, "at 43° from a": 2.0, "at 30° from b": 2.04}, "birefringence_at_long_wavelengths": 0.101, "birefringence_at_589_nm": 0.166, "abbe_number": null, "onset_of_direct_absorption_at_1_per_μm_eV": 1.25, "onset_above_band_gap_eV": 0.13, "onset_of_direct_absorption_at_10_per_μm_eV": 4.48, "direct_absorption_at_589_nm_per_μm": 0.67, "efficiency_of_an_ideal_solar_cell_0.5_μm_thick_by_direct_absorption_percent": 15.0}, "structure": {"cell": {"a": 6.252, "b": 6.254, "c": 6.315, "alpha": 103.46, "beta": 102.97, "gamma": 103.09}, "sites": [["Sr", "1a", 0, 0, 0], ["Mo", "1a", 0.0044, 0.5495, 0.4474], ["Mo", "1a", 0.4509, 0.9985, 0.5551], ["Mo", "1a", 0.5583, 0.4411, 0.9992], ["B", "1a", 0.0598, 0.5001, 0.9404], ["B", "1a", 0.4995, 0.9401, 0.062], ["B", "1a", 0.5048, 0.4975, 0.4998], ["B", "1a", 0.9463, 0.0553, 0.5019], ["O", "1a", 0.0345, 0.6207, 0.7919], ["O", "1a", 0.0883, 0.9134, 0.5036], ["O", "1a", 0.2276, 0.3925, 0.9805], ["O", "1a", 0.3655, 0.6368, 0.5005], ["O", "1a", 0.3772, 0.965, 0.2103], ["O", "1a", 0.5114, 0.0912, 0.9268], ["O", "1a", 0.512, 0.364, 0.646], ["O", "1a", 0.6079, 0.7726, 0.0223], ["O", "1a", 0.6389, 0.4894, 0.3533], ["O", "1a", 0.8002, 0.039, 0.6316], ["O", "1a", 0.9076, 0.4884, 0.0762], ["O", "1a", 0.9646, 0.1997, 0.3716]], "relaxed_in": "r²SCAN+U (U = 2.7 eV on Mo)", "starting_structure": "a calculated one from the Alexandria database"}, "ground_state": {"method": "r²SCAN+U", "program": "dft", "energy_above_hull_meV_per_atom": 53, "magnetic_order": "antiferromagnetic"}, "notes_on_the_results": {"notes": ["Every transition is moved up by 0.08 eV, which makes the least direct gap 1.13 eV, as in HSE06. That is also its band gap, to within 0.02 eV.", "The transition across r²SCAN+U's least direct gap is forbidden or nearly so: its Kane energy 2|p|²/m is under 0.01 eV. No transition at that point up to 3.0 eV higher has a mean Kane energy of 1 eV.", "Some polarisation reaches 1 per μm at 1.16 eV, and at 1.35 eV all of them do, a spread of 0.19 eV. The first polarisation lies at 28° from b and the last at 38° from b, 66° apart.", "Up to 8 eV, the mean ε₂, smoothed by 0.1 eV, has peaks of 0.78 at 1.4 eV, 0.22 at 2.6 eV and 0.53 at 3.5 eV.", "Light of 589 nm lies above the direct gap, so the index there is the real part of a complex one, which we haven't tested and which can change fast with the wavelength. The mean index rises by 0.0563 from 656 to 486 nm, for an Abbe number of 17.2, which doesn't count, since the crystal absorbs at or near those wavelengths.", "Sunlight (AM1.5G) offers 43.6 mA/cm² above the band gap of 1.12 eV, of which a film 500 nm thick on a mirror, with no reflection at its front, absorbs 20.1. With only the radiative loss of a perfect absorber with that gap, a film's efficiency would be 15.0%.", "HSE06 can hold up moments and open a false gap in a compound of a 4d or 5d metal that is really a metal, as many ruthenates and molybdates are.", "The remaining notes are on the crystal's structure and ground state.", "The crystal's structure is within 0.1 Å of space group C2.", "The crystal's relaxation began in space group R32 with 20 atoms in the primitive cell, and didn't keep that symmetry.", "Against the structure on which the magnetic orders were first compared, the lowest one's relaxation shifts atoms by up to 0.11 Å.", "A U works against bonds between atoms of Mo or W, and favours moments in their place. In this crystal, atoms of Mo or W have moments, and their polyhedra share edges or faces. Not all such neighbours really bond. But if these do, their moments, their couplings and the gap may be false, and a form with shorter bonds may be more stable. An oxide may also seem much more stable than it is: of 36 with such moments, the U lowered the energy above the hull in 28, and by over 100 meV per atom in 11."]}, "run_times": {"this_property": ["HSE06 single point with band energies, 2 runs (40 atoms, 18 k-points, bands at 8 k-points, spin-polarised): 2.5 to 3.6 min each on 16 vCPUs (AMD EPYC).", "PBEsol+U single point, 2 runs (40 atoms, 8 k-points, spin-polarised): 26 s each on 4 vCPUs (AMD EPYC).", "PBEsol+U search for the lowest filling of the orbitals (40 atoms, 8 k-points, spin-polarised, light settings): 9.6 min on 4 vCPUs (AMD EPYC).", "r²SCAN+U single point with independent-particle optics (40 atoms, 100 k-points, 50-point k-mesh for the optics, 280 bands, k·p interpolation between the k-points, spin-polarised): 4.6 min on 16 vCPUs (AMD EPYC).", "r²SCAN+U single point with independent-particle optics (40 atoms, 100 k-points, 1 k-point for the optics, 89 empty bands, spin-polarised): 2.6 min on 16 vCPUs (AMD EPYC).", "Together these used 4.3 vCPU-hours."]}}